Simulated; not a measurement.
{"formula": "Ta3N5", "space_group": "Cmcm", "property": "the optical frequencies, with the atoms that move in each", "method": {"name": "lattice dynamics at Γ, starting from the crystal as relaxed in r²SCAN", "program": "our DFT code", "run_in": "r²SCAN", "as_run": ["Our DFT code calculated the vibrations at Γ by perturbation theory in r²SCAN, for the relaxed crystal."], "in_general": "The harmonic frequencies at the zone centre of the primitive cell are calculated in the ground state's own method and magnetic order, for a metal or an insulator. They leave out the longitudinal shift, anharmonicity and the rest of the zone, so they can't show that a crystal is stable. Against 15 or more crystals' measurements, r²SCAN's and HSE06's highest frequency was typically 2 or 3% off, more if soft. Our DFT code gives the force constants, or VASP the forces on displaced atoms, from which our own scripts take them. The scripts impose the crystal's symmetry and the acoustic sum rule, and find the modes."}, "notes": ["Our DFT code calculated the vibrations at Γ by perturbation theory in r²SCAN, for the relaxed crystal."], "values": {"lowest_optical_vibration_at_Γ_in_cm⁻¹": 87, "highest_vibration_at_Γ_without_the_longitudinal_shift_in_cm⁻¹": 897}, "structure": {"cell": {"a": 3.873, "b": 10.261, "c": 10.296}, "sites": [["Ta", "4c", 0, 0.1968, 0.25], ["Ta", "8f", 0, 0.1333, 0.56], ["N", "4c", 0, 0.763, 0.25], ["N", "8f", 0, 0.047, 0.1188], ["N", "8f", 0, 0.3079, 0.0741]], "relaxed_in": "r²SCAN", "starting_structure": "a measured one from the Crystallography Open Database"}, "notes_on_the_results": {"notes": ["Optical vibrations at Γ in cm⁻¹, each with the element that has the largest share of its kinetic energy: 87 (93% Ta), 89 (96% Ta), 89 (93% Ta), 98 (99% Ta), 103 (97% Ta), 120 (99% Ta), 122 (99% Ta), 127 (98% Ta), 139 (99% Ta), 156 (94% Ta), 170 (91% Ta), 183 (97% Ta), 190 (100% N), 199 (94% Ta), 232 (97% Ta), 250 (96% N), 269 (96% Ta), 271 (86% N), 286 (95% N), 307 (94% N), 319 (91% N), 321 (95% N), 400 (95% N), 408 (96% N), 462 (94% N), 470 (95% N), 501 (98% N), 515 (98% N), 520 (96% N), 528 (100% N), 541 (98% N), 546 (97% N), 558 (97% N), 587 (99% N), 588 (98% N), 608 (99% N), 614 (100% N), 693 (96% N), 694 (99% N), 702 (99% N), 744 (99% N), 782 (99% N), 853 (99% N), 867 (99% N), 897 (100% N). In a polar crystal these are the transverse frequencies.", "Each element's frequency in cm⁻¹, if one of its atoms moved in every primitive cell, all in step, with the other atoms held, as a root mean square over sites and directions: Ta 173 and N 561. That leaves out the forces between an atom and its own copies, the nearest 3.9 Å away, so an atom that moved alone could be far faster. The root mean square of all the frequencies at Γ, with the three acoustic ones as zero, is 456 cm⁻¹."]}, "run_times": {"this_calculation": ["Our DFT code, r²SCAN DFPT Γ-point phonons with their ground state (16 atoms, 80 k-points): 2.7 min on 16 vCPUs (AMD EPYC)."]}}